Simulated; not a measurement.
{"material": "WIr on SiGe(001)", "family": "metallic compounds on silicon and germanium", "design": {"semiconductor": "SiGe", "face": "(001)", "contact": "WIr"}, "name": "WIr on SiGe(001)", "semiconductor": "SiGe", "semiconductor_face": "(001)", "contact": "WIr", "contact_structure": "relaxed from COD 1523681", "contact_space_group": "Pmma", "spin": "none, so any magnetic order is left out", "terminating_element": null, "segregated_element": null, "method": "Periodic cells of alternating semiconductor and contact, each with two interfaces and its own orientation of the contact, which takes the strain. The learned potential PET-MAD chose each cell's endings and arrangement. Our DFT code then relaxed all but the semiconductor's middle in r²SCAN (PAW, 480 eV). A barrier joins r²SCAN's Fermi level to the bulk's HSE06 band edges through the electrostatic potential in that middle, with spin–orbit coupling in the valence edge. It and the interface energy are means of the cell's two interfaces. The interface energy is against the bulk semiconductor and the strained contact, whose strain energy is the learned potential's, at the chemical potentials given, which are in the middle of any range that is left free, and against the pure element for any added atoms. That with no reservoir has each cell at the potentials that favour it least, of those that the two crystals allow. A relaxation has settled once its forces are under 0.12 eV/Å and the next step promises under 0.03 eV, or once they are under 0.35 eV/Å and two steps have gained under 0.03 eV.", "check_against_measurements": {"summary": "This method failed its comparison with measurements on such contacts. Against published barriers of 12 compound contacts on Si and Ge, half of them sputtered nitrides and most with one reading, it was 0.30 eV off (root mean square). The difference between two contacts was 0.36 eV off, which is worse than the 0.26 eV of predicting none, and had the right sign in only 7 of 18 pairs that differ by 0.2 eV or more. Three of the nitrides, including the worst miss, had an amorphous layer at the interface, which the calculation lacks, but it fails without them too. SiGe and interface energies are unchecked. So these values are this method's, and aren't known to be a real contact's.", "properties": {}}, "notes": ["every interface is clean and at 0 K; the search lets the outer 3 to 4 Å of each crystal mix, which for a reactive metal can take up most or all of the contact, as that may be only 11 Å thick", "the search is short and can miss the lowest arrangement, and the barriers have no image lowering or band bending", "the k-mesh is shifted to leave out the zone's centre, so states at a band's very edge aren't sampled; a negative barrier means that the Fermi level lies in the band, and its size is rough", "VASP supplied the band edges' small steps from the k-mesh to the true extrema, and the spin–orbit shift", "SiGe is an ordered crystal, which stands for the alloy with equal parts"], "caution": "Some of these results are doubtful; see the notes after them.", "electron_barrier_eV": 0.78, "hole_barrier_eV": 0.25, "hse06_band_gap_eV": 1.03, "interface_energy_J_per_m2": 0.38, "interface_energy_with_no_reservoir_J_per_m2": 0.76, "values_are": "means over the cells", "cells_without_a_result": 0, "barrier_standard_error_eV": 0.1, "barrier_standard_error_is": "from these cells' scatter", "chemical_potentials_against_the_elements_eV": {"Si": 0.01, "Ge": 0.01, "W": -0.3, "Ir": -0.3}, "cells": [{"contact_face": "(001)", "contact_strains_percent": [3.7, 0.2], "area_angstrom2": 76.9, "formula": "Ge44Ir36Si52W24", "electron_barrier_eV": 0.81, "hole_barrier_eV": 0.22, "interface_energy_J_per_m2": 0.17, "rough_electron_barriers_at_the_semiconductors_upper_and_lower_faces_from_the_field_in_its_middle_eV": [0.88, 0.75], "k_mesh": [6, 2, 1], "largest_force_eV_per_angstrom": 0.072, "relaxation_settled": true, "thickest_mixed_layer_angstrom": 1.9, "contact_atoms": 60, "contact_atoms_over_3.6_angstrom_from_the_semiconductors": 24, "structure_from_the_learned_potential": {"lattice_angstrom": [[3.921, 3.921, 0.0], [-11.762, 7.841, 0.0], [2.93, -2.96, 37.176]], "species": ["W", "W", "W", "W", "W", "W", "Ir", "Ir", "Ir", "Ir", "Ir", "Ir", "Si", "Ir", "Ir", "Ir", "Ir", "Si", "Si", "Si", "Si", "Si", "Si", "Ir", "Ge", "Ge", "Ge", "Ge", "Ge", "Si", "Si", "Si", "Si", "Si", "Ge", "Ge", "Ge", "Ge", "Ge", "Si", "Si", "Si", "Si", "Si", "Ge", "Ge", "Ge", "Ge", "Ge", "Si", "Si", "Si", "Si", "Si", "Ge", "Ge", "Ge", "Ge", "Ge", "Si", "Si", "Si", "Si", "Si", "Ge", "Ge", "Ge", "Ge", "Ge", "Si", "Si", "Si", "Si", "Si", "Ge", "Ge", "Ge", "Ge", "Ge", "Si", "Si", "Si", "Si", "Si", "Ge", "Ge", "Ge", "Ge", "Ge", "Si", "Si", "Si", "Si", "Si", "Ge", "Ge", "Ge", "Ge", "Ge", "Si", "Si", "Si", "Ge", "Si", "Ge", "Ir", "Ge", "Si", "Ge", "Ir", "Si", "Si", "Si", "Si", "Si", "Ir", "Ir", "Ir", "Ir", "Ir", "Ir", "Ir", "Ir", "Ir", "Ir", "Ir", "W", "W", "W", "W", "W", "W", "W", "W", "W", "W", "W", "W", "Ir", "Ir", "Ir", "Ir", "Ir", "Ir", "Ir", "Ir", "Ir", "Ir", "Ir", "Ir", "W", "W", "W", "W", "W", "W"], "cartesian_positions_angstrom": [[-0.76, 2.832, -14.958], [-6.031, 4.09, -14.968], [-4.061, 6.057, -14.969], [1.113, 4.732, -14.879], [-9.363, 7.388, -14.805], [-7.393, 9.364, -14.792], [-6.716, 6.714, -14.293], [-4.769, 8.697, -14.244], [-1.458, 5.417, -14.195], [-0.235, 0.231, -14.106], [-3.397, 3.42, -14.141], [1.786, 2.114, -13.984], [-1.729, 2.026, -12.78], [-5.082, 5.148, -12.588], [-3.13, 7.049, -12.553], [-8.157, 8.121, -12.301], [-0.185, 3.717, -12.242], [-5.601, 7.514, -12.299], [-7.461, 5.5, -12.288], [-10.556, 8.151, -12.201], [2.246, 3.657, -12.174], [-0.769, 6.737, -12.201], [-2.556, 4.602, -12.174], [-5.875, 9.774, -11.666], [-8.246, 9.977, -10.698], [0.125, 1.921, -10.506], [0.021, 5.484, -10.36], [-3.751, 5.98, -10.355], [-7.85, 6.772, -10.125], [-5.992, 9.843, -9.201], [-1.879, 1.876, -9.092], [-5.814, 5.929, -9.095], [1.934, 1.995, -8.915], [-1.868, 5.78, -8.917], [-5.851, 7.894, -7.697], [-5.869, 3.933, -7.67], [-9.855, 7.814, -7.663], [-1.968, 3.811, -7.609], [1.975, 3.942, -7.58], [0.002, 0.002, -6.213], [-3.918, 7.863, -6.264], [-7.844, 7.836, -6.293], [-0.005, 3.913, -6.231], [-3.93, 3.914, -6.24], [0.0, 1.96, -4.852], [-7.841, 5.881, -4.852], [-7.841, 9.802, -4.852], [0.0, 5.881, -4.852], [-3.921, 5.881, -4.852], [-5.881, 9.802, -3.465], [-1.96, 5.881, -3.465], [-5.881, 5.881, -3.465], [1.96, 1.96, -3.465], [-1.96, 1.96, -3.465], [-9.802, 7.841, -2.079], [-5.881, 3.921, -2.079], [-5.881, 7.841, -2.079], [1.96, 3.921, -2.079], [-1.96, 3.921, -2.079], [-3.921, 7.841, -0.693], [0.0, 3.921, -0.693], [-3.921, 3.921, -0.693], [-7.841, 7.841, -0.693], [0.0, 0.0, -0.693], [-7.841, 5.881, 0.693], [0.0, 5.881, 0.693], [-3.921, 5.881, 0.693], [-7.841, 9.802, 0.693], [0.0, 1.96, 0.693], [-1.96, 5.881, 2.079], [1.96, 1.96, 2.079], [-1.96, 1.96, 2.079], [-5.881, 5.881, 2.079], [-5.881, 9.802, 2.079], [-5.881, 3.921, 3.465], [1.96, 3.921, 3.465], [-1.96, 3.921, 3.465], [-5.881, 7.841, 3.465], [-9.802, 7.841, 3.465], [0.0, 3.921, 4.852], [-7.841, 7.841, 4.852], [0.0, 0.0, 4.852], [-3.921, 3.921, 4.852], [-3.921, 7.841, 4.852], [0.001, 5.876, 6.201], [-7.817, 9.807, 6.312], [0.018, 1.962, 6.282], [-3.934, 5.879, 6.235], [-7.885, 5.878, 6.199], [-5.953, 5.796, 7.563], [-1.936, 5.885, 7.591], [-2.001, 2.004, 7.622], [-5.816, 9.841, 7.72], [-9.79, 9.761, 7.741], [-5.813, 7.734, 8.898], [1.88, 3.971, 8.988], [-2.123, 3.975, 9.009], [-1.913, 7.805, 9.021], [-9.607, 7.847, 9.298], [-3.905, 7.157, 10.199], [-0.125, 4.056, 10.249], [-4.001, 4.614, 10.465], [-0.198, 0.343, 10.583], [-7.424, 8.163, 10.605], [-8.152, 5.759, 11.165], [-6.668, 10.308, 11.429], [-0.216, 5.844, 11.845], [-0.204, 2.453, 11.994], [-4.56, 6.68, 12.585], [-4.251, 4.215, 12.825], [-9.5, 7.555, 13.218], [-7.751, 9.527, 13.27], [1.33, 4.568, 13.182], [-1.951, 3.59, 13.22], [-6.601, 4.59, 13.284], [-0.292, 0.301, 13.305], [-7.082, 7.106, 13.386], [-2.066, 5.957, 13.426], [-5.075, 8.993, 13.52], [1.635, 2.223, 13.5], [-0.204, 4.115, 15.025], [-5.405, 5.429, 15.176], [-2.046, 2.058, 15.097], [-6.686, 10.584, 15.234], [-8.633, 8.599, 15.29], [-3.504, 7.384, 15.268], [-0.829, 6.7, 15.76], [-2.826, 4.719, 15.774], [2.452, 3.419, 15.842], [0.494, 1.462, 15.842], [-7.996, 6.038, 15.926], [-6.052, 7.976, 15.955], [-6.379, 4.415, 17.53], [-9.644, 7.666, 17.6], [-1.145, 3.112, 17.452], [-4.433, 6.371, 17.584], [-7.68, 9.627, 17.595], [0.8, 5.077, 17.432], [-5.068, 8.977, 18.303], [-0.499, 0.49, 18.208], [-3.773, 3.754, 18.18], [-7.027, 7.01, 18.302], [1.456, 2.457, 18.199], [-1.805, 5.711, 18.142], [-3.436, 7.331, 19.956], [-6.717, 10.616, 19.956], [-2.137, 2.126, 19.844], [-5.402, 5.377, 20.008], [-8.662, 8.662, 19.949], [-0.182, 4.09, 19.845], [-8.0, 6.005, 20.692], [0.461, 1.486, 20.592], [-2.775, 4.721, 20.563], [-6.042, 7.98, 20.71], [2.427, 3.451, 20.589], [-0.813, 6.669, 20.554]]}, "structure_relaxed_in_r2scan": {"lattice_angstrom": [[3.921, 3.921, 0.0], [-11.762, 7.841, 0.0], [2.921, -2.92, 37.147]], "species": ["W", "W", "W", "W", "W", "W", "Ir", "Ir", "Ir", "Ir", "Ir", "Ir", "Si", "Ir", "Ir", "Ir", "Ir", "Si", "Si", "Si", "Si", "Si", "Si", "Ir", "Ge", "Ge", "Ge", "Ge", "Ge", "Si", "Si", "Si", "Si", "Si", "Ge", "Ge", "Ge", "Ge", "Ge", "Si", "Si", "Si", "Si", "Si", "Ge", "Ge", "Ge", "Ge", "Ge", "Si", "Si", "Si", "Si", "Si", "Ge", "Ge", "Ge", "Ge", "Ge", "Si", "Si", "Si", "Si", "Si", "Ge", "Ge", "Ge", "Ge", "Ge", "Si", "Si", "Si", "Si", "Si", "Ge", "Ge", "Ge", "Ge", "Ge", "Si", "Si", "Si", "Si", "Si", "Ge", "Ge", "Ge", "Ge", "Ge", "Si", "Si", "Si", "Si", "Si", "Ge", "Ge", "Ge", "Ge", "Ge", "Si", "Si", "Si", "Ge", "Si", "Ge", "Ir", "Ge", "Si", "Ge", "Ir", "Si", "Si", "Si", "Si", "Si", "Ir", "Ir", "Ir", "Ir", "Ir", "Ir", "Ir", "Ir", "Ir", "Ir", "Ir", "W", "W", "W", "W", "W", "W", "W", "W", "W", "W", "W", "W", "Ir", "Ir", "Ir", "Ir", "Ir", "Ir", "Ir", "Ir", "Ir", "Ir", "Ir", "Ir", "W", "W", "W", "W", "W", "W"], "cartesian_positions_angstrom": [[-0.729, 2.811, -14.961], [-5.998, 4.078, -14.952], [-4.052, 6.039, -14.943], [1.112, 4.693, -14.879], [-9.323, 7.358, -14.814], [-7.368, 9.314, -14.804], [-6.699, 6.684, -14.257], [-4.751, 8.68, -14.219], [-1.432, 5.383, -14.224], [-0.208, 0.213, -14.118], [-3.393, 3.396, -14.152], [1.788, 2.097, -14.016], [-1.695, 2.022, -12.788], [-5.03, 5.135, -12.533], [-3.085, 7.023, -12.545], [-8.168, 8.083, -12.271], [-0.148, 3.711, -12.24], [-5.563, 7.499, -12.275], [-7.422, 5.452, -12.243], [-10.563, 8.123, -12.187], [2.268, 3.633, -12.209], [-0.737, 6.705, -12.193], [-2.528, 4.579, -12.211], [-5.88, 9.719, -11.598], [-8.255, 9.993, -10.73], [0.162, 1.906, -10.505], [0.041, 5.473, -10.353], [-3.782, 5.965, -10.37], [-7.827, 6.713, -10.144], [-5.925, 9.86, -9.145], [-1.854, 1.877, -9.094], [-5.812, 5.956, -9.051], [1.974, 2.007, -8.906], [-1.874, 5.754, -8.946], [-5.872, 7.909, -7.651], [-5.878, 3.914, -7.689], [-9.87, 7.828, -7.645], [-1.968, 3.807, -7.61], [1.973, 3.956, -7.573], [-0.009, 0.008, -6.2], [-3.911, 7.861, -6.258], [-7.862, 7.839, -6.267], [-0.008, 3.914, -6.228], [-3.934, 3.911, -6.248], [0.0, 1.96, -4.852], [-7.841, 5.881, -4.852], [-7.841, 9.802, -4.852], [0.0, 5.881, -4.852], [-3.921, 5.881, -4.852], [-5.881, 9.802, -3.465], [-1.96, 5.881, -3.465], [-5.881, 5.881, -3.465], [1.96, 1.96, -3.465], [-1.96, 1.96, -3.465], [-9.802, 7.841, -2.079], [-5.881, 3.921, -2.079], [-5.881, 7.841, -2.079], [1.96, 3.921, -2.079], [-1.96, 3.921, -2.079], [-3.921, 7.841, -0.693], [0.0, 3.921, -0.693], [-3.921, 3.921, -0.693], [-7.841, 7.841, -0.693], [0.0, 0.0, -0.693], [-7.841, 5.881, 0.693], [0.0, 5.881, 0.693], [-3.921, 5.881, 0.693], [-7.841, 9.802, 0.693], [0.0, 1.96, 0.693], [-1.96, 5.881, 2.079], [1.96, 1.96, 2.079], [-1.96, 1.96, 2.079], [-5.881, 5.881, 2.079], [-5.881, 9.802, 2.079], [-5.881, 3.921, 3.465], [1.96, 3.921, 3.465], [-1.96, 3.921, 3.465], [-5.881, 7.841, 3.465], [-9.802, 7.841, 3.465], [0.0, 3.921, 4.852], [-7.841, 7.841, 4.852], [0.0, 0.0, 4.852], [-3.921, 3.921, 4.852], [-3.921, 7.841, 4.852], [-0.005, 5.871, 6.189], [-7.809, 9.807, 6.312], [0.018, 1.955, 6.287], [-3.937, 5.88, 6.242], [-7.876, 5.875, 6.198], [-5.955, 5.797, 7.576], [-1.934, 5.873, 7.578], [-2.012, 1.989, 7.603], [-5.801, 9.838, 7.717], [-9.776, 9.764, 7.743], [-5.825, 7.74, 8.93], [1.881, 3.966, 8.989], [-2.145, 3.955, 8.988], [-1.909, 7.786, 9.023], [-9.536, 7.84, 9.303], [-3.896, 7.111, 10.187], [-0.146, 4.042, 10.212], [-4.001, 4.602, 10.448], [-0.176, 0.419, 10.504], [-7.368, 8.183, 10.731], [-8.171, 5.682, 11.136], [-6.637, 10.404, 11.383], [-0.21, 5.847, 11.798], [-0.205, 2.445, 11.966], [-4.527, 6.707, 12.632], [-4.247, 4.211, 12.814], [-9.527, 7.653, 13.189], [-7.761, 9.587, 13.202], [1.306, 4.597, 13.164], [-1.949, 3.6, 13.202], [-6.6, 4.608, 13.265], [-0.308, 0.352, 13.284], [-7.088, 7.146, 13.151], [-2.051, 5.969, 13.372], [-5.092, 9.076, 13.482], [1.643, 2.254, 13.45], [-0.22, 4.165, 15.006], [-5.427, 5.472, 15.127], [-2.012, 2.075, 15.058], [-6.693, 10.623, 15.196], [-8.609, 8.622, 15.244], [-3.503, 7.387, 15.219], [-0.866, 6.711, 15.758], [-2.831, 4.752, 15.756], [2.45, 3.439, 15.807], [0.496, 1.505, 15.797], [-8.018, 6.062, 15.888], [-6.06, 8.018, 15.889], [-6.389, 4.428, 17.49], [-9.64, 7.679, 17.552], [-1.143, 3.132, 17.444], [-4.434, 6.386, 17.553], [-7.669, 9.651, 17.559], [0.811, 5.092, 17.414], [-5.067, 8.994, 18.259], [-0.49, 0.505, 18.178], [-3.784, 3.777, 18.154], [-7.023, 7.026, 18.27], [1.463, 2.478, 18.175], [-1.814, 5.734, 18.135], [-3.437, 7.351, 19.92], [-6.711, 10.64, 19.916], [-2.137, 2.154, 19.811], [-5.401, 5.402, 19.959], [-8.655, 8.679, 19.908], [-0.178, 4.124, 19.818], [-8.006, 6.014, 20.63], [0.455, 1.511, 20.551], [-2.777, 4.74, 20.551], [-6.046, 8.015, 20.668], [2.442, 3.471, 20.557], [-0.825, 6.705, 20.544]]}}, {"contact_face": "(001)", "contact_strains_percent": [5.6, -1.6], "area_angstrom2": 76.9, "formula": "Ge41Ir37Si47W24", "electron_barrier_eV": 0.94, "hole_barrier_eV": 0.09, "interface_energy_J_per_m2": 0.19, "rough_electron_barriers_at_the_semiconductors_upper_and_lower_faces_from_the_field_in_its_middle_eV": [1.07, 0.81], "depth_of_the_deepest_atom_whose_bonding_differs_from_the_bulks_angstrom": 4.0, "k_mesh": [4, 4, 1], "largest_force_eV_per_angstrom": 0.04, "relaxation_settled": true, "thickest_mixed_layer_angstrom": 2.0, "contact_atoms": 61, "contact_atoms_over_3.6_angstrom_from_the_semiconductors": 25, "structure_from_the_learned_potential": {"lattice_angstrom": [[3.921, 7.841, 0.0], [-7.841, 3.921, 0.0], [-2.267, 1.037, 35.382]], "species": ["W", "W", "W", "W", "W", "W", "Ir", "Ir", "Ir", "Ir", "Ir", "Ir", "Ir", "Ir", "Ir", "Ir", "Ir", "Si", "Si", "Si", "Si", "Ir", "Si", "Si", "Ir", "Ge", "Ge", "Ge", "Ge", "Ge", "Si", "Si", "Si", "Si", "Si", "Ge", "Ge", "Ge", "Ge", "Ge", "Si", "Si", "Si", "Si", "Si", "Ge", "Ge", "Ge", "Ge", "Ge", "Si", "Si", "Si", "Si", "Si", "Ge", "Ge", "Ge", "Ge", "Ge", "Si", "Si", "Si", "Si", "Si", "Ge", "Ge", "Ge", "Ge", "Ge", "Si", "Si", "Si", "Si", "Si", "Ge", "Ge", "Ge", "Ge", "Ge", "Si", "Si", "Si", "Si", "Si", "Ge", "Ge", "Ge", "Ge", "Ge", "Si", "Si", "Si", "Si", "Si", "Ge", "Ge", "Ge", "Ge", "Ge", "Ir", "Si", "Si", "Si", "Ir", "Si", "Si", "Ir", "Ge", "Si", "Ir", "Ir", "Ir", "Ir", "Ir", "Ir", "Ir", "Ir", "Ir", "W", "W", "W", "W", "W", "W", "W", "W", "W", "W", "W", "W", "Ir", "Ir", "Ir", "Ir", "Ir", "Ir", "Ir", "Ir", "Ir", "Ir", "Ir", "Ir", "W", "W", "W", "W", "W", "W"], "cartesian_positions_angstrom": [[-0.19, 2.504, -15.165], [1.101, 5.099, -15.156], [2.435, 7.736, -15.148], [-4.124, 4.457, -15.132], [-1.496, 9.661, -15.122], [-2.843, 7.078, -15.11], [-6.73, 4.094, -14.46], [-1.507, 4.788, -14.509], [-0.168, 7.371, -14.466], [-4.177, 9.376, -14.377], [-2.779, 2.121, -14.389], [-5.482, 6.767, -14.319], [-2.117, 8.324, -12.725], [-3.436, 5.725, -12.663], [-4.706, 3.15, -12.661], [-0.61, 1.348, -12.613], [1.715, 6.568, -12.508], [-2.214, 3.554, -12.54], [-1.032, 6.149, -12.51], [-5.936, 5.207, -12.477], [-3.136, 10.533, -12.469], [0.254, 4.046, -12.458], [-5.13, 8.18, -12.419], [0.342, 8.605, -12.409], [-4.001, 9.304, -10.639], [2.978, 7.71, -10.672], [-4.027, 2.079, -10.415], [0.065, 2.551, -10.391], [-3.83, 6.668, -10.355], [0.166, 5.543, -10.339], [-2.148, 9.664, -9.158], [-1.983, 2.053, -9.096], [-5.8, 5.95, -9.057], [-1.903, 5.95, -9.041], [2.147, 5.693, -8.977], [-5.91, 3.873, -7.778], [1.983, 7.835, -7.708], [-2.021, 3.976, -7.629], [-1.882, 7.854, -7.598], [-5.885, 7.76, -7.494], [0.058, 7.847, -6.24], [-3.995, 3.923, -6.277], [-3.872, 7.826, -6.221], [0.019, 0.011, -6.293], [-0.053, 3.922, -6.222], [-3.921, 1.96, -4.852], [-3.921, 5.881, -4.852], [-3.921, 9.802, -4.852], [0.0, 1.96, -4.852], [0.0, 5.881, -4.852], [1.96, 5.881, -3.465], [-1.96, 1.96, -3.465], [-1.96, 5.881, -3.465], [-1.96, 9.802, -3.465], [-5.881, 5.881, -3.465], [1.96, 7.841, -2.079], [-1.96, 3.921, -2.079], [-1.96, 7.841, -2.079], [-5.881, 3.921, -2.079], [1.96, 3.921, -2.079], [-3.921, 7.841, -0.693], [0.0, 0.0, -0.693], [0.0, 3.921, -0.693], [0.0, 7.841, -0.693], [-3.921, 3.921, -0.693], [-3.921, 9.802, 0.693], [0.0, 1.96, 0.693], [0.0, 5.881, 0.693], [-3.921, 1.96, 0.693], [-3.921, 5.881, 0.693], [-1.96, 5.881, 2.079], [-1.96, 9.802, 2.079], [-5.881, 5.881, 2.079], [1.96, 5.881, 2.079], [-1.96, 1.96, 2.079], [-1.96, 7.841, 3.465], [-5.881, 3.921, 3.465], [1.96, 3.921, 3.465], [1.96, 7.841, 3.465], [-1.96, 3.921, 3.465], [0.0, 3.921, 4.852], [0.0, 7.841, 4.852], [-3.921, 3.921, 4.852], [-3.921, 7.841, 4.852], [0.0, 0.0, 4.852], [-0.031, 5.882, 6.227], [-3.842, 2.0, 6.194], [-3.865, 5.869, 6.237], [-4.016, 9.804, 6.276], [-0.048, 1.919, 6.277], [-1.918, 9.784, 7.467], [-5.844, 5.863, 7.586], [1.811, 6.108, 7.745], [-1.938, 5.825, 7.757], [-2.001, 1.813, 7.794], [-1.222, 7.986, 8.892], [1.894, 3.979, 8.883], [-5.733, 3.851, 8.911], [-1.328, 3.81, 9.099], [3.629, 7.849, 9.504], [1.271, 7.873, 9.282], [-3.467, 6.951, 9.485], [0.046, 8.934, 11.068], [-2.597, 3.66, 11.1], [0.401, 3.84, 11.076], [-4.996, 7.961, 11.199], [-3.426, 10.393, 11.201], [-2.42, 8.309, 11.241], [0.922, 6.297, 11.244], [-6.433, 5.522, 11.255], [-5.047, 3.25, 11.307], [-1.109, 1.458, 11.378], [-3.882, 5.807, 11.47], [-3.135, 2.243, 13.1], [-1.761, 4.838, 13.03], [-0.473, 7.45, 13.056], [-4.488, 9.408, 13.047], [-7.06, 4.152, 13.117], [-5.765, 6.83, 13.21], [-3.074, 7.087, 13.777], [-0.511, 2.574, 13.796], [-1.818, 9.73, 13.79], [2.12, 7.844, 13.785], [0.739, 5.17, 13.818], [-4.443, 4.469, 13.838], [-1.161, 6.162, 15.466], [-5.067, 8.108, 15.502], [-2.452, 3.547, 15.443], [-6.402, 5.477, 15.497], [0.146, 8.757, 15.44], [-3.784, 10.712, 15.478], [1.458, 6.474, 16.163], [-2.472, 8.439, 16.159], [0.156, 3.879, 16.174], [-3.777, 5.82, 16.169], [-1.17, 1.245, 16.148], [-5.083, 3.193, 16.169], [-0.503, 7.457, 17.884], [-4.434, 9.414, 17.894], [-1.813, 4.846, 17.886], [-5.739, 6.803, 17.892], [-3.112, 2.225, 17.884], [-7.052, 4.178, 17.886], [0.793, 5.167, 18.6], [-3.121, 7.146, 18.559], [-0.502, 2.556, 18.587], [-4.439, 4.5, 18.566], [2.104, 7.773, 18.577], [-1.809, 9.74, 18.574]]}, "structure_relaxed_in_r2scan": {"lattice_angstrom": [[3.921, 7.841, 0.0], [-7.841, 3.921, 0.0], [-2.364, 1.046, 35.292]], "species": ["W", "W", "W", "W", "W", "W", "Ir", "Ir", "Ir", "Ir", "Ir", "Ir", "Ir", "Ir", "Ir", "Ir", "Ir", "Si", "Si", "Si", "Si", "Ir", "Si", "Si", "Ir", "Ge", "Ge", "Ge", "Ge", "Ge", "Si", "Si", "Si", "Si", "Si", "Ge", "Ge", "Ge", "Ge", "Ge", "Si", "Si", "Si", "Si", "Si", "Ge", "Ge", "Ge", "Ge", "Ge", "Si", "Si", "Si", "Si", "Si", "Ge", "Ge", "Ge", "Ge", "Ge", "Si", "Si", "Si", "Si", "Si", "Ge", "Ge", "Ge", "Ge", "Ge", "Si", "Si", "Si", "Si", "Si", "Ge", "Ge", "Ge", "Ge", "Ge", "Si", "Si", "Si", "Si", "Si", "Ge", "Ge", "Ge", "Ge", "Ge", "Si", "Si", "Si", "Si", "Si", "Ge", "Ge", "Ge", "Ge", "Ge", "Ir", "Si", "Si", "Si", "Ir", "Si", "Si", "Ir", "Ge", "Si", "Ir", "Ir", "Ir", "Ir", "Ir", "Ir", "Ir", "Ir", "Ir", "W", "W", "W", "W", "W", "W", "W", "W", "W", "W", "W", "W", "Ir", "Ir", "Ir", "Ir", "Ir", "Ir", "Ir", "Ir", "Ir", "Ir", "Ir", "Ir", "W", "W", "W", "W", "W", "W"], "cartesian_positions_angstrom": [[-0.119, 2.48, -15.094], [1.181, 5.101, -15.062], [2.505, 7.726, -15.055], [-4.033, 4.448, -15.079], [-1.413, 9.65, -15.045], [-2.75, 7.101, -15.032], [-6.63, 4.091, -14.474], [-1.439, 4.779, -14.441], [-0.107, 7.376, -14.408], [-4.08, 9.372, -14.301], [-2.667, 2.136, -14.31], [-5.411, 6.747, -14.35], [-2.015, 8.386, -12.627], [-3.427, 5.826, -12.616], [-4.648, 3.138, -12.604], [-0.407, 1.188, -12.558], [1.702, 6.485, -12.448], [-2.26, 3.713, -12.429], [-1.015, 6.187, -12.447], [-5.818, 5.2, -12.44], [-3.102, 10.677, -12.368], [0.174, 4.012, -12.307], [-5.174, 8.071, -12.361], [0.398, 8.608, -12.354], [-3.989, 9.274, -10.66], [2.95, 7.649, -10.604], [-4.014, 2.061, -10.367], [0.058, 2.418, -10.359], [-3.838, 6.673, -10.279], [0.183, 5.596, -10.308], [-2.16, 9.672, -9.147], [-1.966, 2.049, -9.031], [-5.795, 5.915, -9.028], [-1.9, 5.961, -9.011], [2.181, 5.66, -8.956], [-5.911, 3.851, -7.754], [1.972, 7.804, -7.687], [-2.012, 3.98, -7.608], [-1.889, 7.872, -7.582], [-5.885, 7.741, -7.482], [0.047, 7.845, -6.225], [-3.989, 3.925, -6.262], [-3.873, 7.823, -6.208], [0.02, 0.009, -6.28], [-0.042, 3.926, -6.21], [-3.921, 1.96, -4.852], [-3.921, 5.881, -4.852], [-3.921, 9.802, -4.852], [0.0, 1.96, -4.852], [0.0, 5.881, -4.852], [1.96, 5.881, -3.465], [-1.96, 1.96, -3.465], [-1.96, 5.881, -3.465], [-1.96, 9.802, -3.465], [-5.881, 5.881, -3.465], [1.96, 7.841, -2.079], [-1.96, 3.921, -2.079], [-1.96, 7.841, -2.079], [-5.881, 3.921, -2.079], [1.96, 3.921, -2.079], [-3.921, 7.841, -0.693], [0.0, 0.0, -0.693], [0.0, 3.921, -0.693], [0.0, 7.841, -0.693], [-3.921, 3.921, -0.693], [-3.921, 9.802, 0.693], [0.0, 1.96, 0.693], [0.0, 5.881, 0.693], [-3.921, 1.96, 0.693], [-3.921, 5.881, 0.693], [-1.96, 5.881, 2.079], [-1.96, 9.802, 2.079], [-5.881, 5.881, 2.079], [1.96, 5.881, 2.079], [-1.96, 1.96, 2.079], [-1.96, 7.841, 3.465], [-5.881, 3.921, 3.465], [1.96, 3.921, 3.465], [1.96, 7.841, 3.465], [-1.96, 3.921, 3.465], [0.0, 3.921, 4.852], [0.0, 7.841, 4.852], [-3.921, 3.921, 4.852], [-3.921, 7.841, 4.852], [0.0, 0.0, 4.852], [-0.015, 5.885, 6.212], [-3.856, 2.0, 6.192], [-3.874, 5.874, 6.238], [-4.037, 9.8, 6.277], [-0.073, 1.919, 6.277], [-1.937, 9.788, 7.472], [-5.854, 5.855, 7.571], [1.809, 6.103, 7.747], [-1.922, 5.845, 7.745], [-2.034, 1.816, 7.796], [-1.229, 7.986, 8.889], [1.797, 3.963, 8.87], [-5.712, 3.863, 8.912], [-1.357, 3.839, 9.066], [3.632, 7.871, 9.491], [1.273, 7.862, 9.285], [-3.493, 7.01, 9.489], [0.05, 8.926, 11.054], [-2.61, 3.662, 11.095], [0.352, 3.772, 11.096], [-5.041, 7.985, 11.148], [-3.414, 10.41, 11.184], [-2.418, 8.327, 11.225], [0.95, 6.256, 11.259], [-6.405, 5.484, 11.153], [-5.035, 3.248, 11.314], [-1.178, 1.376, 11.388], [-3.896, 5.813, 11.42], [-3.157, 2.238, 13.121], [-1.801, 4.858, 13.052], [-0.498, 7.449, 13.06], [-4.516, 9.412, 13.012], [-7.079, 4.18, 13.097], [-5.775, 6.816, 13.175], [-3.103, 7.102, 13.732], [-0.539, 2.555, 13.773], [-1.866, 9.73, 13.743], [2.12, 7.851, 13.747], [0.692, 5.132, 13.797], [-4.464, 4.496, 13.801], [-1.188, 6.151, 15.462], [-5.091, 8.104, 15.46], [-2.474, 3.552, 15.425], [-6.426, 5.484, 15.464], [0.116, 8.754, 15.416], [-3.796, 10.716, 15.446], [1.434, 6.478, 16.122], [-2.486, 8.437, 16.135], [0.131, 3.871, 16.154], [-3.8, 5.822, 16.139], [-1.19, 1.239, 16.136], [-5.101, 3.193, 16.13], [-0.522, 7.454, 17.868], [-4.452, 9.419, 17.862], [-1.84, 4.846, 17.863], [-5.754, 6.81, 17.868], [-3.138, 2.218, 17.854], [-7.062, 4.178, 17.862], [0.776, 5.174, 18.564], [-3.149, 7.143, 18.535], [-0.53, 2.557, 18.518], [-4.456, 4.493, 18.536], [2.077, 7.753, 18.554], [-1.823, 9.746, 18.561]]}}, {"contact_face": "(101)", "contact_strains_percent": [0.2, -1.5], "area_angstrom2": 107.6, "formula": "Ge56Ir62Si65W48", "electron_barrier_eV": 0.6, "hole_barrier_eV": 0.43, "interface_energy_J_per_m2": 0.78, "rough_electron_barriers_at_the_semiconductors_upper_and_lower_faces_from_the_field_in_its_middle_eV": [0.51, 0.69], "depth_of_the_deepest_atom_whose_bonding_differs_from_the_bulks_angstrom": 4.0, "k_mesh": [6, 2, 1], "largest_force_eV_per_angstrom": 0.213, "relaxation_settled": true, "thickest_mixed_layer_angstrom": 0.8, "contact_atoms": 110, "contact_atoms_over_3.6_angstrom_from_the_semiconductors": 67, "structure_from_the_learned_potential": {"lattice_angstrom": [[3.921, 3.921, 0.0], [-15.682, 11.762, 0.0], [-3.895, 0.174, 38.569]], "species": ["W", "W", "W", "W", "W", "W", "W", "W", "W", "W", "W", "W", "Ir", "Ir", "Ir", "Ir", "Ir", "Ir", "Ir", "Ir", "Ir", "Ir", "Ir", "Ir", "Si", "Si", "Si", "Si", "Si", "Si", "Si", "Si", "Ir", "Ge", "Ge", "Ge", "Ge", "Ge", "Ge", "Ge", "Si", "Si", "Si", "Si", "Si", "Si", "Si", "Ge", "Ge", "Ge", "Ge", "Ge", "Ge", "Ge", "Si", "Si", "Si", "Si", "Si", "Si", "Si", "Ge", "Ge", "Ge", "Ge", "Ge", "Ge", "Ge", "Si", "Si", "Si", "Si", "Si", "Si", "Si", "Ge", "Ge", "Ge", "Ge", "Ge", "Ge", "Ge", "Si", "Si", "Si", "Si", "Si", "Si", "Si", "Ge", "Ge", "Ge", "Ge", "Ge", "Ge", "Ge", "Si", "Si", "Si", "Si", "Si", "Si", "Si", "Ge", "Ge", "Ge", "Ge", "Ge", "Ge", "Ge", "Si", "Si", "Si", "Si", "Si", "Si", "Si", "Ge", "Ge", "Ge", "Ge", "Ge", "Ge", "Ge", "Si", "Si", "Si", "Si", "Si", "Si", "Si", "Ge", "Ge", "Ge", "Ge", "Ge", "Ge", "Ge", "Si", "Ir", "Si", "Si", "Si", "Si", "Si", "Si", "Si", "Ir", "Ir", "Ir", "Ir", "Ir", "Ir", "Ir", "Ir", "Ir", "Ir", "Ir", "Ir", "W", "W", "W", "W", "W", "W", "W", "W", "W", "W", "W", "W", "Ir", "Ir", "Ir", "Ir", "Ir", "Ir", "Ir", "Ir", "Ir", "Ir", "Ir", "Ir", "W", "W", "W", "W", "W", "W", "W", "W", "W", "W", "W", "W", "Ir", "Ir", "Ir", "Ir", "Ir", "Ir", "Ir", "Ir", "Ir", "Ir", "Ir", "Ir", "W", "W", "W", "W", "W", "W", "W", "W", "W", "W", "W", "W", "Ir", "Ir", "Ir", "Ir", "Ir", "Ir", "Ir", "Ir", "Ir", "Ir", "Ir", "Ir"], "cartesian_positions_angstrom": [[-3.512, 7.414, -15.288], [-0.874, 0.853, -15.303], [-8.083, 12.003, -15.315], [1.033, 2.808, -15.262], [-5.484, 5.45, -15.238], [-10.08, 9.996, -15.271], [-7.385, 7.331, -14.96], [-9.966, 13.835, -14.982], [-11.939, 11.856, -14.966], [-0.826, 4.736, -14.888], [-5.423, 9.298, -14.811], [-2.74, 2.712, -14.75], [-7.848, 9.768, -13.806], [-12.426, 14.248, -13.762], [-9.718, 7.79, -13.7], [-3.186, 5.163, -13.626], [-1.301, 7.195, -13.611], [-14.314, 12.263, -13.644], [-5.259, 7.192, -13.209], [1.356, 4.484, -13.192], [-9.834, 11.76, -13.195], [-3.36, 9.22, -13.122], [-0.55, 2.499, -13.105], [-11.788, 9.806, -12.966], [-10.216, 14.078, -12.439], [-0.998, 4.693, -12.346], [-7.5, 7.814, -12.317], [-12.151, 12.151, -12.324], [-7.618, 11.468, -12.224], [-3.172, 7.094, -12.089], [3.466, 4.151, -12.047], [-4.004, 4.024, -11.715], [-6.101, 9.616, -11.615], [-7.638, 5.962, -10.707], [-0.12, 2.106, -10.574], [-0.03, 5.91, -10.434], [-11.768, 13.716, -10.44], [-11.767, 9.395, -10.379], [-3.893, 5.868, -10.184], [-7.86, 10.584, -10.003], [-5.78, 9.791, -9.176], [1.86, 2.005, -9.162], [-1.976, 1.938, -9.066], [-9.852, 9.816, -9.001], [-9.828, 13.629, -9.006], [-5.935, 5.936, -8.998], [-1.904, 5.868, -8.905], [-13.739, 11.773, -7.729], [-9.694, 7.816, -7.685], [1.953, 3.902, -7.668], [-5.893, 7.908, -7.655], [-1.953, 3.868, -7.6], [-1.969, 7.875, -7.6], [-9.848, 11.735, -7.55], [-7.791, 11.75, -6.276], [-3.94, 7.848, -6.243], [-7.811, 7.854, -6.228], [0.014, 3.908, -6.238], [-3.92, 3.929, -6.228], [-11.823, 11.769, -6.234], [0.002, -0.004, -6.277], [-11.762, 9.802, -4.852], [-7.841, 5.881, -4.852], [-7.841, 9.802, -4.852], [0.0, 5.881, -4.852], [-3.921, 5.881, -4.852], [-11.762, 13.722, -4.852], [0.0, 1.96, -4.852], [-5.881, 9.802, -3.465], [-1.96, 5.881, -3.465], [-5.881, 5.881, -3.465], [1.96, 1.96, -3.465], [-1.96, 1.96, -3.465], [-9.802, 9.802, -3.465], [-9.802, 13.722, -3.465], [-9.802, 7.841, -2.079], [-1.96, 7.841, -2.079], [-5.881, 7.841, -2.079], [1.96, 3.921, -2.079], [-1.96, 3.921, -2.079], [-9.802, 11.762, -2.079], [-13.722, 11.762, -2.079], [-3.921, 7.841, -0.693], [0.0, 3.921, -0.693], [-3.921, 3.921, -0.693], [-11.762, 11.762, -0.693], [0.0, 0.0, -0.693], [-7.841, 7.841, -0.693], [-7.841, 11.762, -0.693], [-7.841, 5.881, 0.693], [0.0, 5.881, 0.693], [-3.921, 5.881, 0.693], [-11.762, 13.722, 0.693], [0.0, 1.96, 0.693], [-7.841, 9.802, 0.693], [-11.762, 9.802, 0.693], [-1.96, 5.881, 2.079], [1.96, 1.96, 2.079], [-1.96, 1.96, 2.079], [-9.802, 9.802, 2.079], [-9.802, 13.722, 2.079], [-5.881, 5.881, 2.079], [-5.881, 9.802, 2.079], [-1.96, 7.841, 3.465], [1.96, 3.921, 3.465], [-1.96, 3.921, 3.465], [-9.802, 11.762, 3.465], [-13.722, 11.762, 3.465], [-5.881, 7.841, 3.465], [-9.802, 7.841, 3.465], [0.0, 3.921, 4.852], [-11.762, 11.762, 4.852], [0.0, 0.0, 4.852], [-7.841, 7.841, 4.852], [-7.841, 11.762, 4.852], [-3.921, 3.921, 4.852], [-3.921, 7.841, 4.852], [-0.02, 5.872, 6.216], [-11.702, 13.724, 6.197], [-0.005, 1.954, 6.202], [-7.853, 9.819, 6.296], [-11.698, 9.804, 6.218], [-3.99, 5.864, 6.27], [-7.818, 5.884, 6.329], [1.996, 2.0, 7.505], [-1.978, 1.82, 7.565], [-9.726, 13.677, 7.574], [-5.886, 9.899, 7.71], [-1.982, 5.704, 7.58], [-9.83, 9.916, 7.734], [-5.871, 5.897, 7.853], [-13.657, 11.774, 8.764], [-2.262, 7.598, 8.984], [-1.929, 3.701, 8.95], [2.046, 3.86, 9.014], [-6.172, 7.964, 9.119], [-10.01, 7.962, 9.108], [-9.842, 11.888, 9.152], [-15.503, 11.727, 10.254], [-5.36, 5.611, 10.345], [-3.684, 3.818, 10.501], [-1.429, 5.754, 10.657], [-8.129, 8.209, 10.616], [-12.405, 12.519, 10.653], [-3.813, 7.524, 10.797], [-7.953, 12.018, 10.799], [0.832, 2.932, 10.895], [-1.336, 3.517, 11.572], [-10.288, 12.327, 11.652], [-5.956, 8.022, 11.673], [-7.822, 5.999, 11.686], [0.679, 5.457, 11.704], [-12.332, 10.4, 11.748], [-14.354, 12.574, 12.157], [-12.316, 14.434, 12.138], [-7.918, 9.987, 12.202], [-3.256, 5.502, 12.205], [-9.841, 7.935, 12.26], [-1.27, 7.466, 12.336], [-5.713, 5.924, 13.34], [-1.083, 1.288, 13.295], [-10.258, 10.349, 13.411], [0.914, 3.26, 13.38], [-3.737, 7.854, 13.464], [-8.29, 12.307, 13.513], [-5.665, 9.663, 13.793], [-10.164, 14.209, 13.774], [-1.006, 5.141, 13.796], [-12.114, 12.256, 13.811], [-2.945, 3.197, 13.827], [-7.613, 7.724, 13.859], [-3.426, 5.583, 14.994], [-8.02, 10.096, 15.046], [-12.564, 14.698, 14.937], [-1.46, 7.542, 15.035], [-9.976, 8.139, 15.046], [-14.526, 12.728, 14.955], [-5.375, 7.49, 15.517], [-9.951, 12.027, 15.524], [1.205, 4.896, 15.457], [-3.407, 9.46, 15.512], [-11.906, 10.082, 15.522], [-0.766, 2.92, 15.451], [-5.805, 9.882, 16.673], [-10.39, 14.46, 16.617], [-3.179, 3.373, 16.639], [-7.768, 7.922, 16.683], [-12.356, 12.509, 16.618], [-1.22, 5.329, 16.624], [-3.134, 7.228, 17.158], [-7.72, 11.78, 17.18], [-0.518, 0.699, 17.102], [-5.094, 5.272, 17.159], [-9.684, 9.819, 17.177], [1.439, 2.66, 17.104], [-5.535, 7.663, 18.339], [-10.127, 12.235, 18.308], [0.993, 5.061, 18.281], [-7.495, 5.699, 18.338], [-12.091, 10.275, 18.306], [-0.967, 3.101, 18.283], [-7.466, 9.58, 18.804], [-12.05, 14.171, 18.741], [-0.931, 6.987, 18.786], [-9.427, 7.617, 18.809], [-14.012, 12.209, 18.744], [-2.889, 5.028, 18.788], [-7.914, 11.993, 19.944], [-0.736, 0.895, 19.904], [-5.289, 5.46, 19.978], [-9.875, 10.032, 19.942], [1.229, 2.85, 19.907], [-3.335, 7.425, 19.975], [-5.243, 9.326, 20.482], [-9.825, 13.893, 20.428], [-2.638, 2.808, 20.435], [-7.188, 7.356, 20.479], [-11.788, 11.94, 20.423], [-0.669, 4.76, 20.43], [-7.662, 9.766, 21.602], [-12.234, 14.343, 21.527], [-1.122, 7.155, 21.622], [-9.602, 7.821, 21.609], [-14.193, 12.372, 21.538], [-3.062, 5.208, 21.624], [-9.597, 11.708, 22.073], [1.522, 4.521, 22.068], [-3.047, 9.092, 22.129], [-11.563, 9.761, 22.055], [-0.442, 2.547, 22.046], [-4.994, 7.138, 22.147]]}, "structure_relaxed_in_r2scan": {"lattice_angstrom": [[3.921, 3.921, 0.0], [-15.682, 11.762, 0.0], [-3.987, 0.285, 38.434]], "species": ["W", "W", "W", "W", "W", "W", "W", "W", "W", "W", "W", "W", "Ir", "Ir", "Ir", "Ir", "Ir", "Ir", "Ir", "Ir", "Ir", "Ir", "Ir", "Ir", "Si", "Si", "Si", "Si", "Si", "Si", "Si", "Si", "Ir", "Ge", "Ge", "Ge", "Ge", "Ge", "Ge", "Ge", "Si", "Si", "Si", "Si", "Si", "Si", "Si", "Ge", "Ge", "Ge", "Ge", "Ge", "Ge", "Ge", "Si", "Si", "Si", "Si", "Si", "Si", "Si", "Ge", "Ge", "Ge", "Ge", "Ge", "Ge", "Ge", "Si", "Si", "Si", "Si", "Si", "Si", "Si", "Ge", "Ge", "Ge", "Ge", "Ge", "Ge", "Ge", "Si", "Si", "Si", "Si", "Si", "Si", "Si", "Ge", "Ge", "Ge", "Ge", "Ge", "Ge", "Ge", "Si", "Si", "Si", "Si", "Si", "Si", "Si", "Ge", "Ge", "Ge", "Ge", "Ge", "Ge", "Ge", "Si", "Si", "Si", "Si", "Si", "Si", "Si", "Ge", "Ge", "Ge", "Ge", "Ge", "Ge", "Ge", "Si", "Si", "Si", "Si", "Si", "Si", "Si", "Ge", "Ge", "Ge", "Ge", "Ge", "Ge", "Ge", "Si", "Ir", "Si", "Si", "Si", "Si", "Si", "Si", "Si", "Ir", "Ir", "Ir", "Ir", "Ir", "Ir", "Ir", "Ir", "Ir", "Ir", "Ir", "Ir", "W", "W", "W", "W", "W", "W", "W", "W", "W", "W", "W", "W", "Ir", "Ir", "Ir", "Ir", "Ir", "Ir", "Ir", "Ir", "Ir", "Ir", "Ir", "Ir", "W", "W", "W", "W", "W", "W", "W", "W", "W", "W", "W", "W", "Ir", "Ir", "Ir", "Ir", "Ir", "Ir", "Ir", "Ir", "Ir", "Ir", "Ir", "Ir", "W", "W", "W", "W", "W", "W", "W", "W", "W", "W", "W", "W", "Ir", "Ir", "Ir", "Ir", "Ir", "Ir", "Ir", "Ir", "Ir", "Ir", "Ir", "Ir"], "cartesian_positions_angstrom": [[-3.471, 7.363, -15.241], [-0.887, 0.818, -15.285], [-8.108, 11.974, -15.234], [1.042, 2.782, -15.257], [-5.454, 5.419, -15.192], [-10.07, 9.961, -15.227], [-7.358, 7.307, -14.932], [-10.003, 13.815, -14.936], [-11.931, 11.845, -14.941], [-0.806, 4.73, -14.914], [-5.406, 9.274, -14.734], [-2.72, 2.715, -14.746], [-7.856, 9.753, -13.749], [-12.438, 14.23, -13.71], [-9.682, 7.767, -13.618], [-3.13, 5.13, -13.552], [-1.257, 7.182, -13.562], [-14.31, 12.244, -13.587], [-5.236, 7.144, -13.133], [1.332, 4.479, -13.196], [-9.894, 11.732, -13.111], [-3.376, 9.231, -13.067], [-0.593, 2.53, -13.083], [-11.856, 9.834, -12.851], [-10.284, 14.091, -12.357], [-1.001, 4.736, -12.352], [-7.488, 7.784, -12.322], [-12.241, 12.17, -12.269], [-7.645, 11.491, -12.237], [-3.12, 7.111, -12.088], [3.413, 4.202, -12.046], [-4.019, 4.02, -11.648], [-6.119, 9.606, -11.564], [-7.682, 5.946, -10.663], [-0.107, 2.114, -10.57], [-0.023, 5.887, -10.434], [-11.688, 13.574, -10.388], [-11.754, 9.411, -10.335], [-3.966, 5.891, -10.194], [-7.887, 10.631, -10.01], [-5.832, 9.799, -9.128], [1.891, 2.012, -9.173], [-1.959, 1.911, -9.054], [-9.84, 9.818, -8.97], [-9.788, 13.601, -8.938], [-5.972, 5.954, -8.95], [-1.933, 5.869, -8.935], [-13.739, 11.784, -7.725], [-9.695, 7.816, -7.66], [1.955, 3.891, -7.657], [-5.918, 7.916, -7.617], [-1.97, 3.868, -7.622], [-1.976, 7.864, -7.607], [-9.821, 11.722, -7.496], [-7.777, 11.746, -6.247], [-3.942, 7.846, -6.241], [-7.822, 7.858, -6.201], [0.001, 3.906, -6.247], [-3.923, 3.928, -6.234], [-11.822, 11.766, -6.228], [-0.001, -0.007, -6.271], [-11.762, 9.802, -4.852], [-7.841, 5.881, -4.852], [-7.841, 9.802, -4.852], [0.0, 5.881, -4.852], [-3.921, 5.881, -4.852], [-11.762, 13.722, -4.852], [0.0, 1.96, -4.852], [-5.881, 9.802, -3.465], [-1.96, 5.881, -3.465], [-5.881, 5.881, -3.465], [1.96, 1.96, -3.465], [-1.96, 1.96, -3.465], [-9.802, 9.802, -3.465], [-9.802, 13.722, -3.465], [-9.802, 7.841, -2.079], [-1.96, 7.841, -2.079], [-5.881, 7.841, -2.079], [1.96, 3.921, -2.079], [-1.96, 3.921, -2.079], [-9.802, 11.762, -2.079], [-13.722, 11.762, -2.079], [-3.921, 7.841, -0.693], [0.0, 3.921, -0.693], [-3.921, 3.921, -0.693], [-11.762, 11.762, -0.693], [0.0, 0.0, -0.693], [-7.841, 7.841, -0.693], [-7.841, 11.762, -0.693], [-7.841, 5.881, 0.693], [0.0, 5.881, 0.693], [-3.921, 5.881, 0.693], [-11.762, 13.722, 0.693], [0.0, 1.96, 0.693], [-7.841, 9.802, 0.693], [-11.762, 9.802, 0.693], [-1.96, 5.881, 2.079], [1.96, 1.96, 2.079], [-1.96, 1.96, 2.079], [-9.802, 9.802, 2.079], [-9.802, 13.722, 2.079], [-5.881, 5.881, 2.079], [-5.881, 9.802, 2.079], [-1.96, 7.841, 3.465], [1.96, 3.921, 3.465], [-1.96, 3.921, 3.465], [-9.802, 11.762, 3.465], [-13.722, 11.762, 3.465], [-5.881, 7.841, 3.465], [-9.802, 7.841, 3.465], [0.0, 3.921, 4.852], [-11.762, 11.762, 4.852], [0.0, 0.0, 4.852], [-7.841, 7.841, 4.852], [-7.841, 11.762, 4.852], [-3.921, 3.921, 4.852], [-3.921, 7.841, 4.852], [-0.04, 5.879, 6.231], [-11.721, 13.73, 6.202], [0.02, 1.943, 6.216], [-7.855, 9.814, 6.275], [-11.698, 9.797, 6.186], [-3.926, 5.865, 6.292], [-7.83, 5.907, 6.277], [2.009, 1.979, 7.56], [-1.984, 1.792, 7.517], [-9.718, 13.685, 7.52], [-5.881, 9.865, 7.68], [-1.937, 5.76, 7.729], [-9.834, 9.897, 7.693], [-5.874, 5.949, 7.744], [-13.619, 11.719, 8.808], [-2.516, 7.823, 8.839], [-1.95, 3.638, 8.937], [1.979, 3.886, 9.05], [-6.211, 7.959, 9.078], [-9.998, 7.933, 9.049], [-9.824, 11.882, 9.057], [-15.53, 11.777, 10.169], [-5.495, 5.679, 10.308], [-3.817, 3.925, 10.288], [-1.397, 5.716, 10.584], [-8.137, 8.337, 10.544], [-12.35, 12.543, 10.71], [-3.889, 7.604, 10.774], [-7.96, 11.962, 10.666], [0.65, 2.806, 10.801], [-1.439, 3.507, 11.483], [-10.198, 12.229, 11.547], [-6.042, 8.097, 11.62], [-7.935, 6.07, 11.608], [0.688, 5.422, 11.614], [-12.226, 10.34, 11.637], [-14.361, 12.61, 12.071], [-12.315, 14.496, 12.063], [-8.023, 10.079, 12.118], [-3.3, 5.57, 12.036], [-9.94, 8.071, 12.09], [-1.265, 7.5, 12.192], [-5.746, 5.979, 13.212], [-1.116, 1.305, 13.255], [-10.298, 10.4, 13.425], [0.861, 3.284, 13.305], [-3.759, 7.91, 13.374], [-8.351, 12.385, 13.508], [-5.738, 9.753, 13.713], [-10.208, 14.264, 13.691], [-1.068, 5.196, 13.68], [-12.16, 12.316, 13.72], [-3.005, 3.234, 13.732], [-7.681, 7.799, 13.795], [-3.492, 5.642, 14.864], [-8.069, 10.17, 14.984], [-12.611, 14.744, 14.866], [-1.515, 7.6, 14.92], [-10.035, 8.209, 14.962], [-14.57, 12.771, 14.87], [-5.439, 7.543, 15.404], [-10.007, 12.095, 15.473], [1.146, 4.94, 15.348], [-3.462, 9.525, 15.39], [-11.965, 10.148, 15.466], [-0.824, 2.97, 15.361], [-5.848, 9.932, 16.588], [-10.457, 14.529, 16.556], [-3.243, 3.429, 16.547], [-7.827, 7.988, 16.617], [-12.418, 12.575, 16.557], [-1.284, 5.391, 16.525], [-3.198, 7.3, 17.045], [-7.787, 11.847, 17.122], [-0.583, 0.762, 17.027], [-5.156, 5.335, 17.048], [-9.737, 9.883, 17.111], [1.372, 2.725, 17.027], [-5.602, 7.737, 18.231], [-10.192, 12.308, 18.221], [0.926, 5.129, 18.174], [-7.561, 5.772, 18.228], [-12.154, 10.347, 18.226], [-1.037, 3.169, 18.18], [-7.53, 9.655, 18.74], [-12.116, 14.236, 18.68], [-1.0, 7.055, 18.68], [-9.497, 7.692, 18.739], [-14.078, 12.273, 18.687], [-2.959, 5.102, 18.685], [-7.99, 12.075, 19.892], [-0.809, 0.962, 19.812], [-5.352, 5.534, 19.866], [-9.944, 10.11, 19.878], [1.16, 2.913, 19.821], [-3.398, 7.496, 19.854], [-5.318, 9.412, 20.384], [-9.889, 13.958, 20.34], [-2.709, 2.888, 20.328], [-7.261, 7.44, 20.382], [-11.857, 12.007, 20.338], [-0.739, 4.832, 20.312], [-7.732, 9.846, 21.527], [-12.316, 14.416, 21.447], [-1.205, 7.234, 21.5], [-9.67, 7.906, 21.542], [-14.267, 12.444, 21.473], [-3.138, 5.287, 21.506], [-9.678, 11.794, 22.038], [1.444, 4.596, 21.987], [-3.116, 9.179, 22.023], [-11.639, 9.852, 22.001], [-0.516, 2.629, 21.963], [-5.059, 7.226, 22.03]]}}], "notes_on_the_results": {"notes": ["at hole barriers under 0.13 eV the Fermi level is inside r²SCAN's own valence band, whose holes may hold the barrier up", "in 2 of its 3 cells the two crystals have mixed, so the interface isn't abrupt: the barrier there is that of the mixed layer found, and not of the contact's own crystal and face, and the interface energy includes the heat of that reaction, as far as this thin cell and short search let it go", "the search could add or remove atoms at the chemical potentials given, as if from a reservoir, and the interface energy includes what that gained; had the two crystals been their only source, with pure elements left over, the same cells would give 0.76 J/m², or less if those elements reacted in turn"]}, "run_times": ["structure search with the learned potential PET-MAD, 8 runs (93 to 231 atoms): 547 to 1,368 s each on 16 vCPUs (AMD EPYC).", "r²SCAN relaxation in our DFT code, 2 runs (149 to 156 atoms): 272 to 402 s each on 16 vCPUs (AMD EPYC).", "r²SCAN single point in our DFT code (156 atoms): 647 s on 16 vCPUs (AMD EPYC).", "r²SCAN single point in our DFT code (149 atoms): 206 s on 16 vCPUs (AMD EPYC).", "r²SCAN relaxation in our DFT code (231 atoms): 465 s on 60 vCPUs (AMD EPYC).", "r²SCAN single point in our DFT code (231 atoms): 464 s on 60 vCPUs (AMD EPYC)."]}